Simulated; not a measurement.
{"formula": "HgSe", "space_group": "P3_221", "property": "point defect", "of": {"defect": "Se vacancy"}, "method": {"name": "HSE06 supercell at one k-point, with the atoms held where r²SCAN+rVV10 left them after a search in PBEsol, and corrected for its size", "program": "VASP 6.6.1, with our DFT code for the band gap and the permittivities, and pydefect 0.10.1 for the correction", "known_error": "Seven anion vacancies' levels were 0.5 eV from measured ones on average."}, "notes": ["Charges from +2 to 0 were calculated, in a supercell of 54 atoms whose images lie 12.3 Å apart. There, at one mean-value k-point, away from Γ, VASP relaxed seven defect structures with PBEsol, and then, with r²SCAN+rVV10, the best at each charge that the defect held. A relaxation stops, often at its first step in the second functional, once it is predicted to gain under 4 meV more in the first or 8 meV in the second, and that gain is counted. One that runs out of steps may have up to 50 meV left. The size correction (after Kumagai and Oba) uses a static permittivity of 20 to 29 by axis.", "The remaining notes are on the crystal's structure and ground state.", "Without spin–orbit coupling, a narrow gap in r²SCAN+rVV10 of a compound of Sb, Te, Hg or Tl can be too wide as well as too narrow."], "caution": "Some of these results are doubtful; see the notes after them.", "structure": {"cell": {"a": 4.299, "c": 9.793}, "sites": [["Hg", "3a", 0.3041, 0, "2/3"], ["Se", "3b", 0.4857, 0, "1/6"]], "relaxed_in": "r²SCAN+rVV10", "starting_structure": "a calculated one from the Materials Project"}, "values": {"host_band_gap_eV": 1.42, "stable_charges": [2, 0], "further_charges_may_be_stable": true, "transition_levels": [{"charges": "+2/0", "above_valence_band_eV": 0.7, "below_conduction_band_eV": 0.73}]}, "ground_state": {"method": "r²SCAN+rVV10", "program": "our DFT code", "energy_above_hull_meV_per_atom": 0, "magnetic_order": "none"}, "notes_on_the_results": {"notes": ["VASP then ran HSE06 on three of the defect's structures and on the perfect cell, with the atoms held. Those are the states that were stable in r²SCAN or might become so, and the hybrid hasn't tested any other charge. The valence-band top is the perfect cell's highest level, moved by r²SCAN's step from its k-point to the true top, and the gap of 1.4 eV is HSE06's by our DFT code. These values leave out spin–orbit coupling, which narrows the ground state's gap by 0.02 eV.", "As the Fermi level rises through the gap, the defect's charge goes from +2 to 0. (+2/0) lies 0.70 eV above the valence-band top and 0.73 eV below the conduction-band bottom. It takes more than one electron at once (negative U), and there the charge +1 lies 0.59 eV higher. No negative state was found to be stable in the gap.", "Counting from the valence-band top, the study from r²SCAN+rVV10's energies, in the same gap, has (+2/0) at 0.52 eV.", "At a charge of +2, its 2 nearest Hg (at first 2.52 Å away) move about 0.65 Å outwards. At a charge of 0, its 2 nearest Hg (at first 2.52 Å away) move about 0.5 Å inwards.", "No run was made at a negative charge, since the search stops where PBEsol shows no level of the defect's own for more electrons, so such a state isn't ruled out."]}, "run_times": {"this_property": ["Our DFT code, r²SCAN single point, 2 runs (6 atoms): 6 s (81 k-points) and 8 s (243 k-points) on 4 vCPUs.", "Our DFT code, r²SCAN single point with band energies, 5 runs (6 atoms): from 3 s (81 k-points, bands at 19 k-points) to 16 s (81 k-points, bands at 69 k-points) on 4 vCPUs, summing to 39 s.", "Our DFT code, HSE06 single point with band energies (6 atoms, 144 k-points, bands at 2 k-points): 47 s on 16 vCPUs (AMD EPYC).", "Our DFT code, r²SCAN DFPT Γ-point phonons, permittivity and Born charges with their ground state (6 atoms, 196 k-points, further k-points of its own for the field's response): 79 s on 4 vCPUs (AMD EPYC 9R45).", "pydefect, finite-size charge corrections, 8 runs: 2 to 3 s each on 4 vCPUs (Intel Xeon), summing to 18 s.", "Its runs, timed or not, include those on the perfect crystal, and the semilocal search for the defect's structures."]}}